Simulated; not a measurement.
{"formula": "SnO2", "crystal": "SnO2", "space_group": "P4_2/mnm", "property": "how much a point defect lowers the lattice thermal conductivity", "of": {"defect": "N on O's site", "site": "4f (0.3058, 0.3058, 0)", "charge": -1, "unpaired_electrons": 0, "guest's_distance_from_that_site_in_r²SCAN_Å": 0.01, "masses_amu": {"N": 14.0, "O": 16.0}, "1e20_per_cm3_as_percent_of_the_atoms": 0.12}, "series": ["Defects on O's site in SnO2, at a charge of −1, as scatterers of heat", "N on O's site in SnO2, at each charge, as a scatterer of heat", "N on O's site in different crystals, at a charge of −1, as a scatterer of heat"], "method": {"programs": "VASP 6.6.1 for the forces, phono3py 4.13 for three-phonon scattering and the Boltzmann equation, FourPhonon 1.3 for four-phonon scattering, and our own scripts for the sum over the three lowest branches, isotope scattering (by Tamura's formula), relaxations, force constants and T-matrix", "steps": ["The defect's spin and starting structure were taken from a separate search of ours in VASP, among several structures.", "It was relaxed in r²SCAN in supercells of 72 and 192 sites, and from r²SCAN's structure in HSE06 and in PBEsol in 72, each at that method's own lattice constants, in a uniform background charge. Its distances and stretching constants are given for the large supercell in r²SCAN, and for the small one in the other two.", "In each of those, force constants were calculated for the guest and its first neighbours, and for any far-moved or spin-bearing atoms and their neighbours, by moves of ±0.02 Å, with symmetry used for equivalent atoms. In r²SCAN's small supercell that was done for the nearest 17 atoms, out to about the second neighbours, and every method takes the outer ones' part from there. HSE06 and PBEsol take the change from the small supercell to the large one from r²SCAN. Further out, to about 9 Å, the change in the force constants comes from the defect's strain and the pure crystal's third-order constants.", "Each phonon's rate of scattering is the T-matrix's, which holds to all orders for one defect in an endless crystal (after Mingo and others, 2010). It's averaged over the defect's orientations, multiplied by the concentration, and added to the phonon's other rates. A rate that is given for a frequency is a weighted mean over the phonons within about 12% of it, each scaled to it as the fourth power (or within about 20% and as the square, for the pure crystal's). So near a sharp resonance it can be far from the rate at that very frequency. Mass and bonds interfere, so their separate parts don't add up to the whole. A resonance here is a frequency at which one scattering channel's phase shift rises through an odd multiple of π/2, where that channel scatters as strongly as it can. It may be sharp or very broad, and is counted only if the shift goes on by at least 0.1π before it falls back. The shifts are found with the crystal's spectrum smoothed over about 0.2% of its highest frequency, so a resonance that needs a sharper feature of that spectrum, such as a flat band's edge, isn't counted. In 200 tests on coarser grids of frequencies and wavevectors, 96% gave the same result within 3%. In the others the lowest resonance moved by up to 60%, or was found on only one grid.", "The pure crystal was relaxed in each method, at 0 K and with no thermal expansion. HSE06's was relaxed in r²SCAN with the hybrid's change in the forces and stress added, as found in a supercell of 72 atoms.", "Its harmonic force constants come from moving each atom by ±0.02 Å, in r²SCAN in a supercell of 192 atoms. HSE06's and PBEsol's are those, plus the method's own difference from r²SCAN in 72 atoms. Each supercell has one k-point, away from Γ, and a cutoff of 420 eV. The dipoles' long-range part has VASP's Born charges in PBEsol, and the electronic permittivity in r²SCAN from our DFT code. It's multiplied by 1.06 in HSE06 and 0.89 in PBEsol, as fitted to their distant force constants.", "Its third- and fourth-order constants were fitted to the forces in small, randomly shaken supercells, in r²SCAN and in PBEsol. HSE06 has no fit of its own. It takes r²SCAN's, with the third order multiplied by 1.00, the ratio of the two methods' cubic forces in one shaken supercell.", "The conductivity is the lattice's alone, with three-phonon, four-phonon and natural isotope scattering, and is a mean over directions unless one is named. Relaxation times were summed over a mesh of 7,225 wavevectors, except in the three lowest branches, which our own script summed over 6,000 distinct ones that crowd towards Γ. There the three- and four-phonon rates are interpolated, with the three-phonon ones near Γ calculated on meshes two and four times as fine. For longer waves than were calculated, both are taken to fall as the square of the frequency. What the full solution of the Boltzmann equation adds to the relaxation times' result was taken from a mesh of 1,053 wavevectors, and the tunnelling between branches was added."], "known_error": "This method missed our pass mark against measurements at 300 K. For 11 impurities that give few free carriers, r²SCAN's added thermal resistivity is typically off by a factor of 1.6, either way, where the mark was 1.5. The worst three are off by 2.5 to 3, and the conductivity itself typically by 22%. Of 21 pairs of their samples that differ clearly, 15 are in the right order. A twelfth impurity gave no result. No oxide is in that check. It's much worse for dopants that give free carriers. For five in Si, 3C-SiC and GaN, the measured added resistivity is typically four times r²SCAN's, and can be far more, probably because the carriers' own scattering is left out. So these values aren't those of a crystal with that many free carriers. The change in the force constants is cut off beyond the nearest atoms, in every method alike. Against r²SCAN's own forces for a frozen sound wave, on ten dopants, that put the bonds' part of the scattering off by about 10% in the middle of the acoustic band, and by a typical factor of 1.5 (2.7 at worst) at the lowest frequencies tested, either way. Against published calculations of 12 defects, r²SCAN's added resistivity is within 40% for nine. For three shallow dopants it's about two to four times smaller than theirs, which we haven't explained."}, "results": {"r²SCAN": {"mean_conductivity_at_300_K_without_free_carriers_W_per_m_K": {"pure": 47.4, "1e17 per cm³": 47.4, "1e18 per cm³": 47.4, "1e19 per cm³": 47.1, "1e20 per cm³": 44.8, "1e21 per cm³": 33.7}, "defects_per_cm3_that_lower_it_by": {"a tenth": 2.1e+20, "half": "over 1e21"}, "with_1e20_defects_per_cm3": {"fall_at_300_K_percent": 5.4, "added_thermal_resistivity_at_300_K_m_K_per_kW": 1.2, "conductivity_at_300_K_with_part_of_the_scattering_W_per_m_K": {"the change of mass alone": 47.4, "the change of the bonds alone": 44.6}, "other_conductivities_W_per_m_K": {"across c, at 300 K": {"pure": 41.5, "with_defects": 39.3}, "along c, at 300 K": {"pure": 59.2, "with_defects": 55.8}, "at 200 K": {"pure": 80.8, "with_defects": 73.8}, "at 400 K": {"pure": 33.2, "with_defects": 31.9}, "at 600 K": {"pure": 20.8, "with_defects": 20.3}, "with boundaries that limit free paths to 20 nm, at 300 K": {"pure": 12.1, "with_defects": 11.6}, "with boundaries that limit free paths to 100 nm, at 300 K": {"pure": 23.9, "with_defects": 22.4}, "with boundaries that limit free paths to 1000 nm, at 300 K": {"pure": 37.8, "with_defects": 35.4}}, "below_which_half_of_the_heat_is_carried_by_relaxation_times_at_300_K": {"frequency_THz": {"pure": 3.1}, "free_path_nm": {"pure": 80}}, "mean_scattering_rates_of_phonons_at_300_K_per_ns": {"1.5 THz": {"by_the_defects": 0.071, "by_their_mass_alone": 0.0002, "by_their_bonds_alone": 0.072, "in_the_pure_crystal": 15}, "2 THz": {"by_the_defects": 0.27, "by_their_mass_alone": 0.00059, "by_their_bonds_alone": 0.28, "in_the_pure_crystal": 26}, "3 THz": {"by_the_defects": 6.3, "by_their_mass_alone": 0.0026, "by_their_bonds_alone": 6.8, "in_the_pure_crystal": 52}, "4 THz": {"by_the_defects": 15, "by_their_mass_alone": 0.013, "by_their_bonds_alone": 16, "in_the_pure_crystal": 90}, "6 THz": {"by_the_defects": 21, "by_their_mass_alone": 0.2, "by_their_bonds_alone": 25, "in_the_pure_crystal": 170}, "8 THz": {"by_the_defects": 28, "by_their_mass_alone": 4.2, "by_their_bonds_alone": 29, "in_the_pure_crystal": 230}}}, "lowest_resonance": {"frequency_THz": 6.7}, "the_guest's_neighbours": [{"to": "1 Sn", "distance_Å": 2.0, "stretching_constant_eV_per_Å2": 14.9}, {"to": "2 Sn", "distance_Å": 2.02, "stretching_constant_eV_per_Å2": 14.0}, {"to": "1 O", "distance_Å": 2.67, "stretching_constant_eV_per_Å2": 4.7}], "O's_neighbours_in_the_pure_crystal": [{"to": "3 Sn", "distance_Å": 2.07, "stretching_constant_eV_per_Å2": 7.8}, {"to": "1 O", "distance_Å": 2.62, "stretching_constant_eV_per_Å2": 4.7}], "principal_stiffnesses_against_moving_that_atom_alone_eV_per_Å2": {"N": [3.4, 24.1, 35.9], "O in the pure crystal": [4.5, 16.4, 24.6]}}, "HSE06": {"mean_conductivity_at_300_K_without_free_carriers_W_per_m_K": {"pure": 47.9, "1e17 per cm³": 47.9, "1e18 per cm³": 47.9, "1e19 per cm³": 47.7, "1e20 per cm³": 45.4, "1e21 per cm³": 34.3}, "defects_per_cm3_that_lower_it_by": {"a tenth": 2.1e+20, "half": "over 1e21"}, "with_1e20_defects_per_cm3": {"fall_at_300_K_percent": 5.3, "added_thermal_resistivity_at_300_K_m_K_per_kW": 1.2, "conductivity_at_300_K_with_part_of_the_scattering_W_per_m_K": {"the change of mass alone": 47.9, "the change of the bonds alone": 45.2}, "other_conductivities_W_per_m_K": {"across c, at 300 K": {"pure": 41.7, "with_defects": 39.6}, "along c, at 300 K": {"pure": 60.4, "with_defects": 57.0}, "at 200 K": {"pure": 82.1, "with_defects": 75.1}, "at 400 K": {"pure": 33.6, "with_defects": 32.4}, "at 600 K": {"pure": 21.0, "with_defects": 20.5}, "with boundaries that limit free paths to 20 nm, at 300 K": {"pure": 12.4, "with_defects": 11.8}, "with boundaries that limit free paths to 100 nm, at 300 K": {"pure": 24.1, "with_defects": 22.6}, "with boundaries that limit free paths to 1000 nm, at 300 K": {"pure": 38.1, "with_defects": 35.8}}, "below_which_half_of_the_heat_is_carried_by_relaxation_times_at_300_K": {"frequency_THz": {"pure": 3.1}, "free_path_nm": {"pure": 83}}, "mean_scattering_rates_of_phonons_at_300_K_per_ns": {"1.5 THz": {"by_the_defects": 0.073, "by_their_mass_alone": 0.00019, "by_their_bonds_alone": 0.074, "in_the_pure_crystal": 14}, "2 THz": {"by_the_defects": 0.29, "by_their_mass_alone": 0.00056, "by_their_bonds_alone": 0.3, "in_the_pure_crystal": 25}, "3 THz": {"by_the_defects": 4.5, "by_their_mass_alone": 0.0023, "by_their_bonds_alone": 4.7, "in_the_pure_crystal": 51}, "4 THz": {"by_the_defects": 13, "by_their_mass_alone": 0.0088, "by_their_bonds_alone": 14, "in_the_pure_crystal": 90}, "6 THz": {"by_the_defects": 20, "by_their_mass_alone": 0.18, "by_their_bonds_alone": 23, "in_the_pure_crystal": 170}, "8 THz": {"by_the_defects": 33, "by_their_mass_alone": 4.0, "by_their_bonds_alone": 34, "in_the_pure_crystal": 220}}}, "lowest_resonance": {"frequency_THz": 7.0}, "the_guest's_neighbours": [{"to": "3 Sn", "distance_Å": 2.01, "stretching_constant_eV_per_Å2": 14.5}, {"to": "1 O", "distance_Å": 2.66, "stretching_constant_eV_per_Å2": 5.0}], "O's_neighbours_in_the_pure_crystal": [{"to": "3 Sn", "distance_Å": 2.06, "stretching_constant_eV_per_Å2": 7.6}, {"to": "1 O", "distance_Å": 2.61, "stretching_constant_eV_per_Å2": 5.0}], "principal_stiffnesses_against_moving_that_atom_alone_eV_per_Å2": {"N": [3.9, 25.0, 36.8], "O in the pure crystal": [4.9, 16.7, 24.6]}}, "PBEsol": {"mean_conductivity_at_300_K_without_free_carriers_W_per_m_K": {"pure": 38.6, "1e17 per cm³": 38.6, "1e18 per cm³": 38.6, "1e19 per cm³": 38.4, "1e20 per cm³": 36.3, "1e21 per cm³": 27.1}, "defects_per_cm3_that_lower_it_by": {"a tenth": 1.9e+20, "half": "over 1e21"}, "with_1e20_defects_per_cm3": {"fall_at_300_K_percent": 5.9, "added_thermal_resistivity_at_300_K_m_K_per_kW": 1.6, "conductivity_at_300_K_with_part_of_the_scattering_W_per_m_K": {"the change of mass alone": 38.6, "the change of the bonds alone": 36.2}, "other_conductivities_W_per_m_K": {"across c, at 300 K": {"pure": 33.7, "with_defects": 31.9}, "along c, at 300 K": {"pure": 48.3, "with_defects": 45.3}, "at 200 K": {"pure": 65.4, "with_defects": 59.2}, "at 400 K": {"pure": 27.1, "with_defects": 26.0}, "at 600 K": {"pure": 16.9, "with_defects": 16.5}, "with boundaries that limit free paths to 20 nm, at 300 K": {"pure": 10.9, "with_defects": 10.4}, "with boundaries that limit free paths to 100 nm, at 300 K": {"pure": 20.7, "with_defects": 19.3}, "with boundaries that limit free paths to 1000 nm, at 300 K": {"pure": 31.4, "with_defects": 29.3}}, "below_which_half_of_the_heat_is_carried_by_relaxation_times_at_300_K": {"frequency_THz": {"pure": 3.0}, "free_path_nm": {"pure": 68}}, "mean_scattering_rates_of_phonons_at_300_K_per_ns": {"1.5 THz": {"by_the_defects": 0.084, "by_their_mass_alone": 0.00023, "by_their_bonds_alone": 0.085, "in_the_pure_crystal": 19}, "2 THz": {"by_the_defects": 0.35, "by_their_mass_alone": 0.00069, "by_their_bonds_alone": 0.35, "in_the_pure_crystal": 33}, "3 THz": {"by_the_defects": 21, "by_their_mass_alone": 0.0048, "by_their_bonds_alone": 23, "in_the_pure_crystal": 65}, "4 THz": {"by_the_defects": 23, "by_their_mass_alone": 0.028, "by_their_bonds_alone": 26, "in_the_pure_crystal": 110}, "6 THz": {"by_the_defects": 34, "by_their_mass_alone": 0.68, "by_their_bonds_alone": 34, "in_the_pure_crystal": 170}, "8 THz": {"by_the_defects": 16, "by_their_mass_alone": 2.3, "by_their_bonds_alone": 18, "in_the_pure_crystal": 310}}}, "lowest_resonance": {"frequency_THz": 5.9}, "the_guest's_neighbours": [{"to": "3 Sn", "distance_Å": 2.02, "stretching_constant_eV_per_Å2": 13.3}, {"to": "1 O", "distance_Å": 2.67, "stretching_constant_eV_per_Å2": 4.4}], "O's_neighbours_in_the_pure_crystal": [{"to": "3 Sn", "distance_Å": 2.07, "stretching_constant_eV_per_Å2": 7.3}, {"to": "1 O", "distance_Å": 2.61, "stretching_constant_eV_per_Å2": 4.4}], "principal_stiffnesses_against_moving_that_atom_alone_eV_per_Å2": {"N": [2.6, 22.5, 33.2], "O in the pure crystal": [3.7, 15.3, 22.7]}}}, "agreement": "At 300 K, 1e20 of these defects per cm³ lower the mean conductivity by 5.4% in r²SCAN, 5.3% in HSE06 and 5.9% in PBEsol. So the methods roughly agree on the added resistivity, whose largest value is 1.39 times the smallest. Beside that of the O that it replaces, the guest's mean stiffness is 39% higher in r²SCAN, 42% higher in HSE06 and 40% higher in PBEsol. In every method the change of the bonds alone scatters more than that of mass. The lowest resonance is at 6.7 THz in r²SCAN, 7.0 THz in HSE06 and 5.9 THz in PBEsol.", "structure": {"host": {"cell_in_Å": {"r²SCAN": {"a": 4.765, "c": 3.207}, "HSE06": {"a": 4.756, "c": 3.194}, "PBEsol": {"a": 4.772, "c": 3.216}}, "sites_in_r²SCAN": [["Sn", "2a", 0.0, 0.0, 0.0], ["O", "4f", 0.3058, 0.3058, 0.0]], "starting_structure": "a measured one from the Crystallography Open Database"}, "the_guest's_place_in_r²SCAN_as_fractions_of_the_cell": [0.305, 0.305, 0.0], "nearby_atoms_in_r²SCAN_in_Å_from_the_guest_with_x_along_a_and_y_in_the_plane_of_a_and_b": [["N", 0.0, 0.0, 0.0], ["Sn", -1.42, -1.42, 0.0], ["Sn", 0.9, 0.9, 1.57], ["Sn", 0.9, 0.9, -1.57], ["O", 1.89, 1.89, 0.0], ["O", 2.44, -0.52, 1.63], ["O", -0.52, 2.44, 1.63], ["O", -0.52, 2.44, -1.63], ["O", 2.44, -0.52, -1.63], ["O", -0.57, -2.44, 1.64], ["O", -2.44, -0.57, 1.64], ["O", -0.57, -2.44, -1.63], ["O", -2.44, -0.57, -1.63], ["O", -0.01, -0.01, 3.23], ["O", -0.01, -0.01, -3.23], ["O", 1.85, -2.91, 0.0], ["O", -2.92, 1.85, 0.0]]}, "notes": {"on all the methods": ["These values are for this defect alone, spread at random, with no clusters or precipitates. The higher concentrations may be far more than the crystal can dissolve.", "A charged defect comes with free carriers or with other defects that balance its charge, and their own scattering is left out, as is any heat that carriers conduct. For a shallow dopant, the free carriers can scatter more than the dopant does.", "The charge's pull on the ions is included only within the supercell. In 16 tests in r²SCAN, carrying it on to 11 Å by Coulomb's law typically raised the added resistivity by about 10% (from −4 to +21%), so it's probably a little low here, unless other charges screen that pull. The rates at the lowest frequencies typically rose by half, and at most nearly threefold, while some others fell. In 56 more tests it moved the lowest resonance by over 10% in about a tenth, and at most by a factor of two.", "Spin–orbit coupling is left out.", "In r²SCAN, the added resistivity at 1e20 per cm³ changes by 1.7% without the finest mesh of wavevectors, by relaxation times, and by 8.3% if the second neighbours' own force constants come from the strain alone.", "The pure crystal's own force constants and scattering rates were calculated once beforehand, in 563 core-hours, which the runs below leave out.", "VASP prints its BRMIX warning once in a charged cell's first, rough run, since that starts from neutral atoms' density. That one is harmless."]}, "run_times": ["r²SCAN relaxation in VASP (72 atoms): 529 s on 16 vCPUs (AMD EPYC).", "r²SCAN force constants in VASP, 2 runs (72 atoms): 1,650 to 1,775 s each on 16 vCPUs (AMD EPYC, Intel Xeon).", "the change in the force constants, and the supercell's stability, 4 runs: 1 to 2 s each on 4 vCPUs (AMD EPYC, Intel Xeon).", "r²SCAN relaxation in VASP (192 atoms): 3,095 s on 32 vCPUs (AMD EPYC).", "r²SCAN force constants in VASP, 4 runs (192 atoms): 2,983 to 5,044 s each on 32 vCPUs (AMD EPYC, Intel Xeon).", "the T-matrix, and the Boltzmann equation in phono3py, 3 runs: 211 to 253 s each on 16 vCPUs (AMD EPYC, Intel Xeon).", "the scattering's phase shifts, for any resonances, 3 runs: 70 to 76 s each on 16 vCPUs (AMD EPYC).", "HSE06 relaxation in VASP (72 atoms): 702 s on 32 vCPUs (AMD EPYC).", "HSE06 force constants in VASP, 4 runs (72 atoms): 1,179 to 1,881 s each on 32 vCPUs (AMD EPYC, Intel Xeon).", "PBEsol relaxation in VASP (72 atoms): 84 s on 16 vCPUs (Intel Xeon).", "PBEsol force constants in VASP (72 atoms): 1,756 s on 16 vCPUs (AMD EPYC)."]}